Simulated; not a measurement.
{"formula": "NbRhPtCu", "space_group": "I-4m2", "property": "electric field gradients and quadrupole couplings", "method": {"name": "r²SCAN", "program": "dft", "known_error": "These runs use's own PAW data, which differ from the ground state's."}, "notes": ["The gradients are for atoms at rest. Vzz is the tensor's principal value of largest size. A coupling is the size of eQVzz/h, for the isotope's tabulated quadrupole moment Q (Stone, IAEA, INDC(NDS)-0833, 2021).", "Spin–orbit coupling is left out, which can move the gradients at and beside Pt. In our tests it moved some heavy elements' by next to nothing, and Bi's in Bi₂Se₃ by over half.", "We haven't compared a gradient at Pt with measurement, so the known error doesn't cover it."], "caution": "Some of these results are doubtful; see the notes after them.", "values": {"sites": {"Nb": {"Vzz_1e21_V_per_m2": -2.25, "asymmetry": 0.0, "isotope": "93Nb", "quadrupole_coupling_size_MHz": 17.4, "highest_NQR_line_MHz": 2.9}, "Rh": {"Vzz_1e21_V_per_m2": 1.45, "asymmetry": 0.0}, "Pt": {"Vzz_1e21_V_per_m2": 5.02, "asymmetry": 0.0, "Vzz_axis": "along c"}, "Cu": {"Vzz_1e21_V_per_m2": -2.95, "asymmetry": 0.0, "isotope": "63Cu", "quadrupole_coupling_size_MHz": 15.7, "highest_NQR_line_MHz": 7.85}}}, "structure": {"cell": {"a": 3.934, "c": 7.481}, "sites": [["Nb", "2a", 0, 0, 0], ["Rh", "2c", 0, 0.5, 0.25], ["Pt", "2d", 0, 0.5, 0.75], ["Cu", "2b", 0, 0, 0.5]], "relaxed_in": "r²SCAN", "starting_structure": "a calculated one from the Alexandria database"}, "ground_state": {"method": "r²SCAN", "program": "dft", "energy_above_hull_meV_per_atom": 0, "magnetic_order": "none"}, "notes_on_the_results": {"notes": ["By Löwdin's projections in the DFT code, Pt's d orbitals hold 8.89 electrons, and dxy + dx²−y² − (dxz + dyz)/2 − dz² is −0.01, with z along the axis of Vzz. These counts move charge from anions to cations, so they compare only between sites with like neighbours, and to about 0.03 electron. A positive imbalance makes Vzz more positive, but uneven p orbitals, which aren't counted, often outweigh it.", "The gradient at Pt is what is left of large parts that cancel.", "At Nb, Rh and Cu, a coarser mesh of k-points may change the gradient by up to a quarter, or by 0.04 × 10²¹ V/m² where it is small."]}, "run_times": {"this_property": ["r²SCAN single point with electric field gradients (4 atoms, 18,000 k-points): 5.2 min on 4 vCPUs (Intel Xeon).", "r²SCAN single point with electric field gradients on a coarser k-mesh as a check (4 atoms, 6,912 k-points): 85 s on 4 vCPUs (Intel Xeon).", "r²SCAN single point (4 atoms, 3,456 k-points): 33 s on 4 vCPUs (AMD EPYC).", "Together these used 29 vCPU-minutes."]}}